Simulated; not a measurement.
{"formula": "AgBiF4", "space_group": "P4/mmm", "property": "point defect", "of": {"defect": "Pb on Bi's site"}, "method": {"name": "r²SCAN supercell at one k-point, searched from several starting structures in PBEsol, corrected for its size, and set against HSE06's band edges", "program": "VASP 6.6.1, with our DFT code for the band edges and the permittivity, and pydefect 0.10.1 for the correction", "known_error": "Twenty-four acceptors' levels were 0.26 eV from measured ones on average, and mostly too deep; formation energies were 0.5 eV off for Schottky and Frenkel pairs, nearly all in halides, and a like calculation of neutral oxygen vacancies was 0.8 eV off."}, "notes": ["Charges from +1 to −1 were calculated, in a supercell of 48 atoms whose images lie 9.8 Å apart. There, at one mean-value k-point, away from Γ, VASP relaxed eight defect structures with PBEsol, and then, with r²SCAN, the best at each charge that the defect held. A relaxation stops, often at its first step in the second functional, once it is predicted to gain under 4 meV more in the first or 8 meV in the second, and that gain is counted. One that runs out of steps may have up to 50 meV left. The size correction (after Kumagai and Oba) uses a static permittivity of 9 to 75 by axis.", "The band edges are HSE06's, by our DFT code, 3.8 eV apart. Aligned by the mean electrostatic potential, HSE06's valence-band top lies 1.08 eV below r²SCAN's, and its conduction-band bottom 0.45 eV above r²SCAN's, whose gap is 2.28 eV with the supercell's settings. These values leave out spin–orbit coupling, which narrows the ground state's gap by 0.49 eV. Unless it is said below, a deep level stays put while those edges move, so its depth changes by that edge's shift.", "Only the nearest neighbours are listed, so longer bonds may be left out.", "The remaining notes are on the crystal's structure and ground state.", "r²SCAN puts Cu's and Ag's filled d levels too high, so such a compound's gap is typically 1 to 2 eV too narrow, and can close.", "With spin–orbit coupling a gap in r²SCAN is usually too narrow, so it needn't be nearer the real one than the gap without."], "caution": "Some of these results are doubtful; see the notes after them.", "values": {"stable_charges": null, "transition_levels": null, "formation_energy_with_fermi_level_at_valence_band_top_eV": null, "formation_energy_with_fermi_level_in_mid_gap_eV": null}, "structure": {"cell": {"a": 3.957, "c": 5.816}, "sites": [["Ag", "1a", 0, 0, 0], ["Bi", "1d", 0.5, 0.5, 0.5], ["F", "4i", 0, 0.5, 0.2734]], "relaxed_in": "r²SCAN", "starting_structure": "a calculated one, made by putting other elements into a structure from the Materials Project or the Crystallography Open Database and relaxing it with the learned potential PET-OMat"}, "ground_state": {"method": "r²SCAN", "program": "our DFT code", "energy_above_hull_meV_per_atom": 19, "magnetic_order": "none"}, "notes_on_the_results": {"notes": ["The defect's levels aren't settled, since at a charge of +1 the whole cell rearranged. Started from the same rearrangement, the perfect supercell gains nothing that matters in PBEsol, so the rearrangement is the defect's own, and reaches too far for this cell.", "The study goes on without counting those runs of the defect, so none of the numbers below is settled. That leaves no calculated state at a charge of +1, though one there may be stable. It may lie far lower, so any formation energy below may be far too high, and any charge beyond those that were calculated is a guess. As the Fermi level rises through the gap, the defect's charge goes from 0 to −1. (0/−1) lies 1.55 eV above the valence-band top and 2.26 eV below the conduction-band bottom: its hole traps itself on a single Ag (one with 8 F neighbours). That comes from the closed shell's own orbital, counted from the band edge, which avoids the self-interaction that spreads such a carrier. This level moves with that edge, so HSE06's shift is no part of its depth.", "At a charge of −1, it has 8 F at 2.54 Å, where Bi had 8 F at 2.38 Å. At a charge of 0 the defect has the trapped hole. 80% of its orbital is on one Ag. The Ag's 8 bonds to F, of 2.49 to 2.56 Å, change by between −0.33 and +0.11 Å.", "Formation energy, not settled: −0.70 eV with the Fermi level in mid-gap (−0.35 eV at the valence-band top and −2.61 eV at the conduction-band bottom), under the conditions of growth that favour the defect most, with chemical potentials, counted from the elements at 0 K, of −4.31 eV for Pb and −5.31 eV for Bi, in equilibrium with solid AgF from our own calculations, solid AgBi₄F₁₃ (structure by analogy), solid Ag₃F₄ (structure by analogy) and solid Pb₄Bi₃F₁₇ (structure by analogy). Where the energy is below zero, the defect would form until it had moved the Fermi level. These energies put the crystal 19 meV per atom above its competing phases of other formulas, which is within the functional's error, so it is taken as level with them, which narrows the chemical potentials' range or fixes them.", "At a charge of 0 the defect can capture an electron from the conduction-band bottom, which frees 2.26 eV. Its luminescence isn't settled, since its levels aren't, so these numbers are only for information. The atoms then move, by 3.8 amu^½ Å in mass-weighted distance, and give 1.41 eV to phonons, so the emission peaks at 0.84 eV. Of that relaxation, 0.49 eV is the correction for the cell's size, mostly for the ions' polarisation beyond it. The motion and its forces are only those within the cell. By the forces that set off that motion, the phonons' mean energy is 42 meV, and so the Huang–Rhys factor is 34. That makes the band 0.57 eV wide at half its height in the cold, and 0.70 eV at 300 K. The two states' parabolas cross 0.13 eV up, which is the classical barrier to capture without light. Any error in HSE06's gap passes into these energies.", "At a charge of +1 at least one starting structure didn't settle, or rearranged the whole cell, and is left out. Spin–orbit coupling is left out, and could move a level in the 6p shell of Pb by half an eV or more, though hardly one in its 6s shell."]}, "run_times": {"this_property": ["Our DFT code, r²SCAN single point, 2 runs (6 atoms): 4 s (96 k-points) and 6 s (392 k-points) on 4 vCPUs (AMD EPYC).", "Our DFT code, HSE06 single point with band energies (6 atoms, 108 k-points, bands at 2 k-points): 16 s on 16 vCPUs (Intel Xeon).", "Our DFT code, r²SCAN single point with band energies (6 atoms, 216 k-points, bands at 4 k-points): 4 s on 4 vCPUs (AMD EPYC).", "Our DFT code, r²SCAN DFPT Γ-point phonons, permittivity and Born charges with their ground state (6 atoms, 150 k-points, further k-points of its own for the field's response): 51 s on 4 vCPUs (Intel Xeon).", "pydefect, finite-size charge corrections, 11 runs: 2 to 4 s each on 4 vCPUs (Intel Xeon), summing to 28 s.", "Its runs, timed or not, include those on the perfect crystal, and any on an element, but not those behind its hull of competing phases."]}}